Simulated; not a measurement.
{"film": "amorphous In–Ga–Zn oxide (In:Ga:Zn = 1:2:1)", "defect": "one H in an oxygen vacancy", "method": "Plane-wave PAW DFT in VASP 6.6.1, with the potentials In_d, Ga_d_GW, Zn, O and H, at 450 eV, in a periodic amorphous cell of about 72 metal atoms, made self-consistent at the one k-point (¼, ¼, ¼). Each run begins with a rough one in PBEsol, which in a charged cell gives a BRMIX warning, as it starts from neutral atoms. Every run is a single point at a structure that r²SCAN relaxed in our DFT code, in a cell that a learned potential had quenched. A defect's structure is a minimum from a search about one site. It needn't be the lowest there, nor its charge the stable one. The cell has one defect for about 100 O, and a uniform background cancels any charge. Its O are matched to the perfect film's by the least movement, which also names any vacant site, and a distance from the defect is from the nearest of that site and its H. r²SCAN and LAK are meta-GGAs, and HSE06 is a screened hybrid. A shift is a core electron's binding energy, as XPS sees it, less its element's mean in the perfect cell. An initial-state shift has no hole, and is that of the depth of r²SCAN's 1s level, for the metals too. A shift with the hole comes from the cost in total energy of taking an electron from one atom's O 1s, In 3d, Ga 2p or Zn 2p shell and out of the cell, while the valence electrons relax, without spin, and the atoms and the other core electrons are held. That cost less the 1s level's depth is set against its mean over eight O, or two atoms of that metal, drawn at random from the perfect cell, and the difference is added to the initial-state shift. A defect's cell is aligned with the perfect one on the levels of the half of the atoms that lie furthest from the defect. The atoms described are any hydroxyl's O, the nearest metal to any H on metal and, where electrons are trapped, the nearby metal or pair of metals whose spheres gain most s electrons in r²SCAN. Beside an H, those must also match the metals that hold the electrons in our DFT code. If that leaves no O or no metal, the most changed one is added, which is that within 4 Å whose 1s level the defect moves most, up or down. In, Ga and Zn count as bonded to O within 2.65, 2.35 and 2.5 Å, and to H within 2.45, 2.2 and 2.25, and H to O within 1.3.", "film's_making": "The film is modelled by 8 cubic, periodic and stoichiometric cells of 171 atoms, with no surface and no hydrogen of their own. A learned potential cooled each from a melt, at 10 K/ps from 1,900 to 700 K, at no pressure. r²SCAN relaxed the cells to zero pressure, though a cube keeps a shear stress of about 1 GPa, and aged them: it put a vacancy (neutral, and +2) or a proton at each O, or a hydride beside each metal atom, relaxed, undid that and relaxed again, and kept any form that was over 0.04 eV lower with no O–O or metal–metal bond. A wider search can still find lower ones. A sputtered or ALD film isn't made so, and its structure may differ.", "known_errors": "An initial-state shift can have the wrong sign beside a defect: in our first 450 or so defects, r²SCAN's hole added 0.4 to 1.0 eV at a hydroxyl, and took 0.3 to 1.0 eV from a metal with trapped electrons, 0.2 ± 0.1 from a hydride's metal and 0.1 ± 0.2 from an O beside a vacancy. Beside a charged defect that was alone, with no free carriers, the shifts would be roughly 0.2 eV higher for each positive charge and lower for each negative one, which can be 100% of them, and that isn't added. The few drawn atoms leave the zero of the shifts with a hole unsure by about 0.04 eV, or 8% of a shift of 0.5 eV. In five defects' cells, a cutoff of 600 eV or four k-points moved r²SCAN's shifts by at most 0.01 eV, or 2% of their mean size. Between gases, such shifts were within about 5% of those of PySCF with all electrons, though each metal had only two or three gases. No larger cell was tried, and no second code has repeated a film.", "lab_check": "Against hydroxyls' measured O 1s shifts in eight crystalline hydroxides and oxyhydroxides, r²SCAN's were 14% (0.16 eV) off on average, mostly too small, which passes our bar of 25%. LAK's and HSE06's were 12% off. In amorphous InGaZnO₄, ZnGa₂O₄ and ZnAl₂O₄, seven separations of O 1s from a metal's line, less the same in that metal's own oxide, were 92% (0.23 eV) off in r²SCAN, which misses that bar, though the sources themselves scatter by 0.1 to 0.3 eV. The shifts of metal–metal bonds in GaSe and InSe had the right sign and were 33% too small, but are too few for a test. No shift at a vacancy or a hydride was checked.", "series": "XPS shifts: single H atoms in oxygen vacancies in amorphous In–Ga–Zn oxide (In:Ga:Zn = 1:2:1)", "cell": {"name": "cell 8, site 91", "atoms_with_no_defect": "In18 Ga36 Zn18 O99", "side_Å": 12.93, "film's_density_g/cm³": 5.66}, "charge": "+1", "hydrogen_is": "H on metal", "metals_about_the_vacant_site_in_the_perfect_film": "InZn2", "atoms_within_4_Å_of_the_defect_or_described_below,_by_their_numbers_in_this_cell,_xyz_in_Å": "the vacant site: -0.47 -0.40 -0.19; H 170: 0.00 0.00 0.00; Zn 56: -0.93 0.95 0.99; In 6: 0.97 -1.60 -0.03; Zn 55: -1.76 -0.92 -1.48; O 111: -0.11 -1.91 -1.88; O 74: -2.79 0.57 -0.73; O 79: -0.48 2.65 0.16; O 133: -0.53 -0.10 2.70; O 102: -0.52 -2.80 1.21; O 126: 1.38 1.33 -2.12; Ga 51: 0.80 2.72 -1.13; O 136: 2.76 -0.81 -1.12; O 76: 1.94 -1.93 1.87; O 154: -2.54 1.36 2.03; O 93: -3.38 -1.09 1.83; O 152: -1.89 -0.45 -3.54; Ga 37: -3.90 0.50 0.90; O 89: 2.40 2.87 -0.11; O 96: -3.14 -2.41 -1.91; O 131: 2.29 1.56 2.62; In 15: 0.11 -2.17 3.17; In 3: 3.55 1.21 -0.92; Ga 53: -2.38 -0.26 3.21; O 90: 2.05 -3.44 -0.63", "about_this_form": ["The film doesn't go back once this defect is undone, so its changes include a lasting rearrangement."], "atoms": [{"line": "O 1s of atom 74", "is": "the most changed O within 4 Å", "neighbours_(and_how_many_O_each_metal_has)": "Zn at 1.96 Å (4 O), Ga at 1.97 Å (5 O), Ga at 1.97 Å (5 O)", "from_the_defect_Å": 2.56, "in_the_perfect_film": "Ga at 1.89 Å (5 O), Ga at 1.89 Å (5 O), Zn at 1.98 Å (4 O)", "moved_from_there_Å": 0.37, "initial-state_shift_in_r²SCAN_eV": 0.07, "of_which_the_change_from_the_perfect_film_eV": 0.46, "shift_with_the_hole_eV": {"r²SCAN": -0.03, "LAK": -0.03, "HSE06": -0.03}}, {"line": "Zn 2p of atom 56", "is": "the nearest metal to an H on metal", "neighbours": "O at 1.94, 1.96 and 2.05 Å; H at 1.66 Å; nearest metal Ga at 2.91 Å", "from_the_defect_Å": 1.66, "in_the_perfect_film": "O at 1.91, 1.96, 2.02 and 2.03 Å; nearest metal Ga at 2.89 Å", "moved_from_there_Å": 0.11, "initial-state_shift_in_r²SCAN_eV": 0.79, "of_which_the_change_from_the_perfect_film_eV": 0.79, "shift_with_the_hole_eV": {"r²SCAN": 0.56, "LAK": 0.54, "HSE06": 0.57}}], "other_atoms_within_4_Å": {"columns": "the atom (and its neighbours), its distance from the defect in Å, its initial-state shift in r²SCAN, and the change in that from the perfect film, in eV", "rows": ["In 6 (5 O and 1 H, was 5 O) 1.87 0.36 0.06", "Zn 55 (4 O) 1.90 0.55 0.64", "O 111 (In2GaZn, was In2Ga2) 2.30 -0.10 -0.21", "O 79 (Ga2Zn) 2.70 0.81 0.09", "O 133 (In2GaZn) 2.75 0.13 0.11", "O 102 (In2Ga, was InGaZn) 2.78 -0.34 0.33", "O 126 (InGa2, was Ga2) 2.86 0.30 0.08", "Ga 51 (4 O) 3.05 0.52 0.03", "O 136 (In3Ga) 3.09 0.41 0.21", "O 76 (In3Zn) 3.31 -0.02 -0.31", "O 154 (InGa2Zn) 3.51 0.23 0.01", "O 93 (Ga3) 3.61 0.27 0.18", "O 152 (InGa2Zn) 3.64 0.59 0.01", "Ga 37 (5 O) 3.71 -0.12 0.26", "O 89 (InGa2Zn) 3.74 0.59 0.01", "O 96 (InGaZn2) 3.76 0.47 0.28", "O 131 (InGaZn) 3.82 0.41 0.05", "In 15 (6 O) 3.84 -0.09 0.34", "In 3 (6 O, was 5 O) 3.86 0.69 0.31", "Ga 53 (5 O) 3.90 0.05 0.13", "O 90 (In3Ga) 3.98 0.39 0.16"]}, "initial-state_shifts_in_r²SCAN_of_the_cell's_98_O": {"mean_change_from_the_perfect_film_of_the_15_within_4_Å_eV": 0.1, "greatest_eV": {"here": 1.01, "at_the_same_sites_in_the_perfect_film": 0.93}, "number_over_+0.8_eV": {"here": 2, "at_the_same_sites_in_the_perfect_film": 1}}, "rough_addition_to_the_shifts_beside_the_defect_if_it_were_alone,_with_no_background_or_free_carriers,_as_a_point_charge_in_the_film's_calculated_static_permittivity_eV": 0.21, "mean_seconds_for_one_hole_on_16_vCPUs,_with_the_last_two_starting_from_r²SCAN's_orbitals": {"the start in PBEsol": 230, "r²SCAN": 416, "LAK": 476, "HSE06": 2453}, "run_times": ["r²SCAN ground state, with core levels and field gradients, in VASP, 2 runs (171 atoms): 720 to 806 s each on 16 vCPUs (AMD EPYC, Intel Xeon).", "single points with a core hole in r²SCAN, then LAK, then HSE06, in VASP, 2 runs (171 atoms): 2,923 to 4,232 s each on 16 vCPUs (AMD EPYC, Intel Xeon).", "LAK ground state, with core levels and field gradients, in VASP (171 atoms): 1,018 s on 16 vCPUs (AMD EPYC).", "HSE06 ground state, with core levels and field gradients, in VASP (171 atoms): 3,853 s on 16 vCPUs (AMD EPYC)."]}